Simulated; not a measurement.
{"formula": "BaSrRhCu", "space_group": "R3m", "property": "orbital make-up of the electronic states", "method": {"name": "r²SCAN+rVV10, with Löwdin's projections of the states", "program": "our DFT code", "known_error": "In our tests on 61 crystals, our DFT code and VASP agreed within 0.05 eV on a centre and 1 point on a share nine times in ten, but another choice of orbitals often changes a share by 10 to 60% of itself, and typically moves a centre by 0.1 eV, or by 0.3 for an early metal's d and 0.7 for a metal's p."}, "notes": ["Our DFT code projects the states on free atoms' orbitals, made orthogonal by Löwdin's method, and our own script averages over energy, so counts and shares are approximate.", "A shell's centre is the mean energy of the middle 80% of its filled states, over all its element's atoms, and its marks are the means around their 10% and 90% points. Its count includes its share of the bonds, so a formally empty shell has one too.", "Energies are from the Fermi level, and states are counted down to −12 eV, or −17 for Ba 5p. A shell may have gaps between its marks, so its centre is a mean and needn't be a level. Weight in a distant band can pull a mark far out, and the centre too.", "Densities of states are of both spins, and are converged to about 5%, except beside narrow peaks and in dips. Those at the Fermi level are averaged over about 0.1 eV, so beside a steep edge they take in its tail.", "The rest of the states lies in shells that aren't named, such as most elements' outer s, or in no orbital, as between the atoms. Most metals' empty p shells aren't projected on, so their neighbours' counts and shares take in part of that weight.", "The empty d shells of Ba and Sr are projected on for the shares, and not for the counts.", "The d shells of Ba and Sr are wide enough to take in part of the neighbours' states, so their weight at the Fermi level can be too high.", "These states are calculated without spin–orbit coupling, which would split Ba 5p."], "values": {"filled_shells": {"Ba 5p": {"electrons_per_atom": 6.0, "centre_eV": -13.76, "lower_mark_eV": -14.0, "upper_mark_eV": -13.6}, "Rh 4d": {"electrons_per_atom": 8.9, "centre_eV": -1.76, "lower_mark_eV": -3.4, "upper_mark_eV": -0.8}, "Cu 3d": {"electrons_per_atom": 9.8, "centre_eV": -2.84, "lower_mark_eV": -3.4, "upper_mark_eV": -1.4}}, "states_at_the_fermi_level_per_eV_per_atom": 0.41, "mean_states_per_eV_per_atom_in_ranges_from_the_fermi_level": {"−1.5 to 0 eV": 1.14, "−0.3 to 0 eV": 1.03, "0 to 0.3 eV": 0.15, "0 to 1.5 eV": 0.69}, "shares_at_the_fermi_level_percent": {"Rh 4d": 28, "Ba 5d": 22, "Sr 4d": 15, "Cu 3d": 13, "the rest": 22}, "states_at_the_fermi_level_per_eV_per_atom_of_its_element": {"Ba 5d": 0.35, "Sr 4d": 0.24, "Rh 4d": 0.46, "Cu 3d": 0.22}}, "structure": {"cell": {"a": 4.302, "c": 24.22}, "sites": [["Ba", "3a", 0, 0, 0], ["Sr", "3a", 0, 0, 0.1649], ["Rh", "3a", 0, 0, 0.7509], ["Cu", "3a", 0, 0, 0.4198]], "relaxed_in": "r²SCAN+rVV10", "starting_structure": "a calculated one from the Alexandria database"}, "ground_state": {"method": "r²SCAN+rVV10", "program": "our DFT code", "energy_above_hull_meV_per_atom": 0, "magnetic_order": "none"}, "notes_on_the_results": {"notes": ["Within 1.5 eV of the Fermi level the density of states, per eV and atom and averaged over about 0.1 eV, is highest (2.69) at the lower end of that range. Within 1.5 eV of the Fermi level it is lowest (0.12) at +0.20 eV."]}, "run_times": {"this_property": ["Our DFT code, r²SCAN+rVV10 single point with density of states, 2 runs (4 atoms, 10×10×10 k-mesh, 18×18×18 k-mesh for the density of states): 39 to 45 s each on 16 vCPUs (AMD EPYC).", "Of these, the runs added for the analysis of the shells (methods run: r²SCAN+rVV10) used 12 vCPU-minutes.", "Of these, the runs added for the analysis of the Fermi level (methods run: r²SCAN+rVV10) used 10 vCPU-minutes.", "A calculation may also rest on runs that weren't added for it."]}}